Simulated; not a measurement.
{"material": "amorphous Hf₅₃Zr₂₆Al₁₃Ba₈ oxynitride with 28% N", "family": "amorphous high-κ oxides", "design": {"base": "Hf", "second": "Al", "second_percent": 13, "third": "Ba", "third_percent": 8, "fourth": "Zr", "fourth_percent": 26, "nitrogen": 28}, "nominal_atomic_percent": {"Al": 4.95, "Ba": 3.05, "Hf": 20.17, "N": 17.34, "O": 44.59, "Zr": 9.9}, "method": "One cell of this glass, which learned potentials quenched from the melt and DFT then relaxed. One cell's values scatter about the glass's. Springs kept the hot anions from pairing. So fast a quench leaves more disorder than a real glass has, and the composition may really crystallise or unmix. VASP then calculated the cells in r²SCAN+rVV10 at one k-point, without spin. A cell counts as relaxed if no force is over 0.15 eV/Å. A learned potential proposes how the ions follow a strain or a field, and directions in which it slides are pinned. That can leave one cell's modulus a fifth too high. The moduli are Voigt's averages, an upper bound. Neighbours are counted within 1.32 times the cation's usual distance to its three nearest anions, and their means are over the cations. The mean bond length averages each kind of bond's median. The formation energy is from the elements' crystals and molecules, whose runs had their own cutoff and k-meshes, with no correction. The electrons' responses are plain r²SCAN's. The spectrum is of independent electrons on a finer mesh, with the empty bands raised by HSE06's shift. Tauc's line is fitted where α is 30,000 to 200,000 per cm, and no gap is given where it ends well below the cells' lowest transitions. The index is at 633 nm, from ε∞ in a finite field, with that spectrum's dispersion.", "check_against_measurements": {"summary": "Against measurements on dense films and bulk glasses of oxides and oxynitrides, this method's mean error, and its root-mean-square error in a change, were: density 1% low and 5% (45 cases); Young's modulus 18% low and 21% (29 cases); index 1% high and 3% (34 cases); dielectric constant κ 3% low and 37% (76 cases); Tauc gap 13% low and 23% (31 cases, and 1 with no value). Over amorphous materials of all sorts, they were 1% high and 2% for 50 bond lengths, and 1% high and 13% for 53 coordination numbers. No formation energy or thermal conductivity was compared.", "properties": {"density": {"bar": "met", "least_change_taken_as_resolved": "12%"}, "Young's modulus": {"bar": "missed, with an error in a change of 21% (23% among films), against a bar of 11% and 64% for predicting no change", "least_change_taken_as_resolved": "26%"}, "refractive index": {"bar": "missed, with an error in a change of 4.1% among films, against a bar of 3.5% and 19% for predicting no change", "least_change_taken_as_resolved": "7%"}, "dielectric constant κ": {"bar": "missed, with an error in a change of 37% (45% among films), against a bar of 15% and 90% for predicting no change", "least_change_taken_as_resolved": "57%"}, "Tauc gap": {"bar": "missed, with an error in a change of 23%, against a bar of 9% and 39% for predicting no change", "least_change_taken_as_resolved": "26%"}, "mean bond length": {"bar": "missed, with an error in a change of 2.7% among films, against a bar of 2% and 22% for predicting no change", "least_change_taken_as_resolved": "4%"}, "mean coordination number": {"bar": "missed, with an error in a change of 13% (15% among films), against a bar of 10% and 69% for predicting no change", "least_change_taken_as_resolved": "17%"}}}, "atoms_in_the_cell": {"Al": 5, "Ba": 3, "Hf": 20, "N": 17, "O": 45, "Zr": 10}, "density_g_per_cm3": 7.208, "youngs_modulus_gpa": 116.622, "mean_coordination": 5.816, "mean_bond_length_angstrom": 2.168, "formation_energy_ev_per_atom": -3.016, "bulk_modulus_gpa": 116.147, "shear_modulus_gpa": 43.756, "failures": [], "structure_from_the_learned_potential": {"cubic_cell_side_angstrom": 11.153, "positions_angstrom": {"Al": [[7.842, 7.731, 1.634], [2.554, 10.755, 2.607], [6.125, 9.587, 5.96], [5.205, 0.616, 4.002], [2.123, 4.904, 3.499]], "Ba": [[6.485, 3.87, 4.165], [3.717, 3.004, 1.353], [10.919, 5.73, 7.159]], "Hf": [[6.526, 6.765, 7.118], [6.238, 1.589, 6.87], [7.648, 10.505, 3.151], [10.93, 3.001, 3.028], [5.163, 9.633, 0.864], [11.094, 8.661, 1.92], [0.052, 11.011, 5.379], [4.253, 3.983, 8.809], [9.443, 2.312, 5.901], [7.595, 4.086, 8.92], [8.962, 10.056, 0.118], [7.049, 1.543, 0.743], [1.173, 8.175, 4.826], [5.209, 6.598, 10.269], [3.952, 0.571, 9.934], [10.294, 3.616, 10.949], [9.13, 8.388, 5.036], [3.132, 8.368, 8.12], [10.706, 9.383, 8.256], [7.581, 4.787, 0.665]], "N": [[1.291, 9.857, 3.689], [4.891, 1.77, 5.415], [2.743, 6.935, 4.152], [10.26, 0.537, 7.173], [8.264, 2.855, 10.646], [5.981, 10.173, 4.309], [1.666, 1.005, 6.068], [10.893, 2.156, 9.604], [2.594, 5.468, 1.752], [8.559, 9.282, 9.186], [10.742, 7.558, 3.67], [10.876, 8.945, 6.19], [6.143, 4.789, 10.157], [9.501, 8.113, 0.734], [3.261, 4.317, 4.891], [7.104, 9.48, 1.208], [8.091, 5.842, 7.968]], "O": [[0.175, 2.312, 1.119], [5.179, 0.581, 8.425], [3.592, 5.083, 10.383], [5.682, 6.099, 5.413], [4.722, 9.679, 10.023], [3.518, 0.849, 3.406], [9.662, 4.199, 1.741], [3.753, 9.488, 2.281], [7.152, 6.847, 0.145], [3.147, 7.416, 9.817], [7.853, 5.985, 2.382], [0.574, 4.915, 10.343], [8.973, 6.344, 5.273], [1.549, 7.877, 1.045], [9.051, 5.225, 10.354], [10.841, 10.49, 1.18], [6.419, 1.087, 2.771], [10.499, 10.742, 9.898], [10.567, 1.509, 4.333], [2.03, 0.823, 9.422], [6.386, 7.766, 8.997], [4.873, 8.9, 7.067], [0.352, 4.916, 3.675], [4.217, 2.498, 10.111], [6.426, 3.396, 1.546], [8.086, 8.417, 3.299], [9.235, 10.399, 4.452], [2.392, 0.294, 0.931], [8.574, 0.514, 1.49], [1.792, 2.94, 3.266], [10.537, 7.511, 8.915], [7.549, 0.284, 10.127], [2.214, 7.253, 6.742], [2.669, 3.346, 7.766], [5.921, 3.443, 7.747], [4.606, 6.029, 7.895], [6.968, 10.773, 7.041], [7.406, 8.36, 6.232], [4.769, 7.513, 0.919], [8.274, 2.454, 7.75], [10.924, 3.287, 6.89], [1.571, 9.467, 8.417], [5.189, 0.548, 0.479], [7.584, 1.879, 5.382], [9.319, 3.764, 4.371]], "Zr": [[1.956, 6.069, 11.014], [6.602, 9.937, 8.859], [0.681, 0.715, 11.058], [3.175, 7.432, 2.26], [1.091, 1.98, 7.799], [2.923, 2.208, 4.998], [3.72, 6.009, 5.76], [9.591, 5.704, 3.52], [8.6, 7.225, 9.646], [9.259, 1.153, 8.987]]}}, "structure_relaxed_by_dft": {"cubic_cell_side_angstrom": 11.131, "positions_angstrom": {"Al": [[7.802, 7.704, 1.637], [2.559, 10.724, 2.593], [6.115, 9.58, 5.931], [5.187, 0.618, 3.973], [2.122, 4.892, 3.514]], "Ba": [[6.484, 3.882, 4.126], [3.693, 2.981, 1.348], [10.903, 5.743, 7.139]], "Hf": [[6.542, 6.734, 7.078], [6.236, 1.592, 6.84], [7.634, 10.483, 3.126], [10.914, 3.002, 3.026], [5.129, 9.578, 0.843], [11.081, 8.656, 1.967], [0.024, 11.005, 5.403], [4.267, 3.968, 8.793], [9.415, 2.344, 5.878], [7.598, 4.069, 8.89], [8.952, 10.019, 0.129], [7.007, 1.517, 0.726], [1.195, 8.173, 4.865], [5.199, 6.569, 10.218], [3.95, 0.56, 9.904], [10.292, 3.618, 10.945], [9.109, 8.382, 5.039], [3.148, 8.44, 8.147], [10.67, 9.367, 8.275], [7.568, 4.766, 0.659]], "N": [[1.292, 9.801, 3.65], [4.881, 1.766, 5.39], [2.699, 6.872, 4.167], [10.227, 0.546, 7.164], [8.252, 2.835, 10.617], [5.963, 10.154, 4.276], [1.664, 0.981, 6.076], [10.87, 2.17, 9.598], [2.603, 5.443, 1.763], [8.554, 9.252, 9.18], [10.731, 7.535, 3.72], [10.843, 8.935, 6.207], [6.13, 4.767, 10.104], [9.472, 8.091, 0.774], [3.247, 4.297, 4.91], [7.07, 9.445, 1.197], [8.116, 5.827, 7.939]], "O": [[0.195, 2.309, 1.123], [5.196, 0.583, 8.4], [3.589, 5.062, 10.35], [5.66, 6.081, 5.384], [4.687, 9.638, 9.954], [3.502, 0.85, 3.392], [9.635, 4.203, 1.745], [3.755, 9.456, 2.283], [7.13, 6.823, 0.135], [3.129, 7.393, 9.778], [7.796, 5.963, 2.373], [0.58, 4.915, 10.332], [8.873, 6.335, 5.242], [1.534, 7.853, 1.074], [9.029, 5.192, 10.312], [10.825, 10.462, 1.163], [6.393, 1.089, 2.745], [10.46, 10.751, 9.886], [10.56, 1.518, 4.335], [2.032, 0.873, 9.415], [6.398, 7.738, 8.954], [4.89, 8.936, 7.076], [0.351, 4.903, 3.69], [4.257, 2.477, 10.088], [6.399, 3.381, 1.507], [8.074, 8.4, 3.295], [9.229, 10.375, 4.422], [2.409, 0.265, 0.91], [8.548, 0.503, 1.493], [1.79, 2.943, 3.258], [10.53, 7.489, 8.923], [7.52, 0.262, 10.11], [2.24, 7.327, 6.739], [2.664, 3.346, 7.748], [5.923, 3.449, 7.695], [4.628, 6.013, 7.896], [6.981, 10.763, 7.001], [7.388, 8.355, 6.227], [4.733, 7.479, 0.883], [8.259, 2.448, 7.71], [10.904, 3.305, 6.883], [1.561, 9.499, 8.458], [5.169, 0.508, 0.463], [7.567, 1.879, 5.339], [9.302, 3.767, 4.364]], "Zr": [[1.969, 6.07, 10.998], [6.581, 9.905, 8.798], [0.688, 0.717, 11.035], [3.169, 7.398, 2.293], [1.084, 1.987, 7.797], [2.914, 2.204, 4.993], [3.707, 5.989, 5.799], [9.569, 5.711, 3.508], [8.579, 7.184, 9.627], [9.225, 1.168, 8.994]]}}, "run_times": ["melt and quench on the learned potential PET-MAD-S 1.6 (with VASP's single points, to correct its pressure), 6 runs (97 to 100 atoms): 5,288 to 6,688 s each on 4 vCPUs (AMD EPYC).", "r²SCAN+rVV10 relaxation in VASP, 6 runs (97 to 100 atoms): 408 to 1,506 s each on 16 vCPUs (AMD EPYC, Intel Xeon).", "r²SCAN response to a field in VASP, 4 runs (97 to 100 atoms): 1,083 to 2,421 s each on 16 vCPUs (AMD EPYC, Intel Xeon).", "r²SCAN+rVV10 force constants in VASP, 4 runs (97 to 100 atoms): 822 to 1,070 s each on 16 vCPUs (AMD EPYC).", "r²SCAN+rVV10 elastic constants in VASP, 6 runs (97 to 100 atoms): 726 to 1,523 s each on 16 vCPUs (AMD EPYC, Intel Xeon).", "HSE06 levels in VASP, 4 runs (97 to 100 atoms): 175 to 337 s each on 16 vCPUs (AMD EPYC, Intel Xeon).", "r²SCAN optical spectrum in VASP, 4 runs (97 to 100 atoms): 605 to 1,191 s each on 16 vCPUs (AMD EPYC, Intel Xeon)."]}